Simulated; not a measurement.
{"formula": "C9H16Cl2NO8Pr", "space_group": "P-1", "property": "electric field gradients and quadrupole couplings", "method": {"name": "r²SCAN+rVV10", "program": "our DFT code", "known_error": "In our tests on 74 crystals, 83 quadrupole couplings of various elements lay typically 10% from the measured ones, and within 25% four times in five, though small ones can be far off."}, "notes": ["The gradients are for atoms at rest. Vzz is the tensor's principal value of largest size. A coupling is the size of eQVzz/h, for the isotope's tabulated quadrupole moment Q (Stone, IAEA, INDC(NDS)-0833, 2021). A site's number counts its element's sites in the structure's order.", "Our tests had no ²H, and no ¹⁴N in a molecule. Where water or a CH₃, NH₃ or NH₄ group turns, a measured coupling is an average, and can be far smaller.", "Any hyperfine field from the 4f moments of Pr is left out.", "The remaining notes are on the crystal's structure and ground state.", "Pr is calculated as trivalent, with its 4f electrons held in the core, so their moment and levels are left out. Its PAW file is pslibrary's, regenerated with an added f projector that was set by agreement with VASP.", "Pr's filled 4f level can really lie above the anions' bands, and narrow the gap greatly.", "The gap in r²SCAN+rVV10 is usually too narrow, unless a real 4f level lies inside it."], "caution": "Some of these results are doubtful; see the notes after them.", "structure": {"cell": {"a": 7.085, "b": 9.849, "c": 12.046, "alpha": 98.24, "beta": 104, "gamma": 110.04}, "sites": [["N", "2i", 0.1924, 0.4025, 0.298], ["H", "2i", 0.0485, 0.7844, 0.1252], ["H", "2i", 0.1507, 0.2198, 0.3715], ["H", "2i", 0.1376, 0.1249, 0.6584], ["H", "2i", 0.1597, 0.8639, 0.26], ["H", "2i", 0.1906, 0.3902, 0.125], ["H", "2i", 0.2124, 0.3687, 0.5719], ["H", "2i", 0.2134, 0.1198, 0.2158], ["H", "2i", 0.2329, 0.5907, 0.2335], ["H", "2i", 0.2556, 0.2851, 0.7426], ["H", "2i", 0.2865, 0.6404, 0.602], ["H", "2i", 0.303, 0.7549, 0.4297], ["H", "2i", 0.3197, 0.5674, -0.0067], ["H", "2i", 0.3194, 0.9592, 0.5992], ["H", "2i", 0.4419, 0.2829, 0.2406], ["H", "2i", 0.4926, 0.5664, 0.1028], ["H", "2i", 0.4608, 0.0431, 0.3603], ["Pr", "2i", 0.4816, 0.1094, 0.8694], ["C", "2i", 0.0874, 0.7897, 0.8744], ["C", "2i", 0.1497, 0.3118, 0.1787], ["C", "2i", 0.1848, 0.3379, 0.3894], ["C", "2i", 0.2195, 0.422, 0.4996], ["C", "2i", 0.2331, 0.5491, 0.3119], ["C", "2i", 0.2627, 0.5736, 0.5161], ["C", "2i", 0.2802, 0.2173, 0.1827], ["C", "2i", 0.2712, 0.6376, 0.4211], ["C", "2i", 0.3027, 0.1645, 0.0646], ["O", "2i", 0.156, 0.8887, 0.8225], ["O", "2i", 0.1844, 0.7667, 0.966], ["O", "2i", 0.1829, 0.8229, 0.188], ["O", "2i", 0.2317, 0.2018, 0.9738], ["O", "2i", 0.2747, 0.1925, 0.7152], ["O", "2i", 0.3861, 0.6085, 0.079], ["O", "2i", 0.4095, 0.083, 0.0638], ["O", "2i", 0.4166, 0.9478, 0.6669], ["Cl", "2i", 0.1974, 0.9955, 0.4268], ["Cl", "2i", 0.2607, 0.491, 0.8056]], "relaxed_in": "r²SCAN+rVV10", "starting_structure": "a measured one from the Crystallography Open Database"}, "values": {"sites": {"N": {"Vzz_1e21_V_per_m2": -2.04, "asymmetry": 0.21, "isotope": "14N", "quadrupole_coupling_size_MHz": 1.01, "highest_NQR_line_MHz": 0.81}, "H1": {"Vzz_1e21_V_per_m2": 3.9, "asymmetry": 0.12, "isotope": "2H", "quadrupole_coupling_size_MHz": 0.269, "highest_NQR_line_MHz": 0.21}, "H2": {"Vzz_1e21_V_per_m2": 2.66, "asymmetry": 0.1, "isotope": "2H", "quadrupole_coupling_size_MHz": 0.184, "highest_NQR_line_MHz": 0.143}, "H3": {"Vzz_1e21_V_per_m2": 3.56, "asymmetry": 0.13, "isotope": "2H", "quadrupole_coupling_size_MHz": 0.246, "highest_NQR_line_MHz": 0.193}, "H4": {"Vzz_1e21_V_per_m2": 3.56, "asymmetry": 0.14, "isotope": "2H", "quadrupole_coupling_size_MHz": 0.246, "highest_NQR_line_MHz": 0.193}, "H5": {"Vzz_1e21_V_per_m2": 2.6, "asymmetry": 0.08, "isotope": "2H", "quadrupole_coupling_size_MHz": 0.179, "highest_NQR_line_MHz": 0.138}, "H6": {"Vzz_1e21_V_per_m2": 2.84, "asymmetry": 0.04, "isotope": "2H", "quadrupole_coupling_size_MHz": 0.196, "highest_NQR_line_MHz": 0.149}, "H7": {"Vzz_1e21_V_per_m2": 2.67, "asymmetry": 0.05, "isotope": "2H", "quadrupole_coupling_size_MHz": 0.185, "highest_NQR_line_MHz": 0.141}, "H8": {"Vzz_1e21_V_per_m2": 2.7, "asymmetry": 0.1, "isotope": "2H", "quadrupole_coupling_size_MHz": 0.186, "highest_NQR_line_MHz": 0.144}, "H9": {"Vzz_1e21_V_per_m2": 3.18, "asymmetry": 0.15, "isotope": "2H", "quadrupole_coupling_size_MHz": 0.22, "highest_NQR_line_MHz": 0.173}, "H10": {"Vzz_1e21_V_per_m2": 2.78, "asymmetry": 0.01, "isotope": "2H", "quadrupole_coupling_size_MHz": 0.192, "highest_NQR_line_MHz": 0.145}, "H11": {"Vzz_1e21_V_per_m2": 2.78, "asymmetry": 0.07, "isotope": "2H", "quadrupole_coupling_size_MHz": 0.192, "highest_NQR_line_MHz": 0.147}, "H12": {"Vzz_1e21_V_per_m2": 3.45, "asymmetry": 0.11, "isotope": "2H", "quadrupole_coupling_size_MHz": 0.239, "highest_NQR_line_MHz": 0.186}, "H13": {"Vzz_1e21_V_per_m2": 3.61, "asymmetry": 0.12, "isotope": "2H", "quadrupole_coupling_size_MHz": 0.249, "highest_NQR_line_MHz": 0.195}, "H14": {"Vzz_1e21_V_per_m2": 2.71, "asymmetry": 0.06, "isotope": "2H", "quadrupole_coupling_size_MHz": 0.187, "highest_NQR_line_MHz": 0.143}, "H15": {"Vzz_1e21_V_per_m2": 3.39, "asymmetry": 0.13, "isotope": "2H", "quadrupole_coupling_size_MHz": 0.234, "highest_NQR_line_MHz": 0.183}, "H16": {"Vzz_1e21_V_per_m2": 3.51, "asymmetry": 0.12, "isotope": "2H", "quadrupole_coupling_size_MHz": 0.243, "highest_NQR_line_MHz": 0.19}, "Pr": {"Vzz_1e21_V_per_m2": null}, "C1": {"Vzz_1e21_V_per_m2": 3.53, "asymmetry": 0.21}, "C2": {"Vzz_1e21_V_per_m2": 3.9, "asymmetry": 0.36}, "C3": {"Vzz_1e21_V_per_m2": -3.73, "asymmetry": 0.6}, "C4": {"Vzz_1e21_V_per_m2": 3.24, "asymmetry": 0.19}, "C5": {"Vzz_1e21_V_per_m2": -3.79, "asymmetry": 0.64}, "C6": {"Vzz_1e21_V_per_m2": 4.34, "asymmetry": 0.04}, "C7": {"Vzz_1e21_V_per_m2": 1.1, "asymmetry": 0.81}, "C8": {"Vzz_1e21_V_per_m2": 3.24, "asymmetry": 0.2}, "C9": {"Vzz_1e21_V_per_m2": 3.94, "asymmetry": 0.43}, "O1": {"Vzz_1e21_V_per_m2": -12.0, "asymmetry": 0.67, "isotope": "17O", "quadrupole_coupling_size_MHz": 7.46, "highest_NQR_line_MHz": 2.08}, "O2": {"Vzz_1e21_V_per_m2": -13.3, "asymmetry": 0.5, "isotope": "17O", "quadrupole_coupling_size_MHz": 8.22, "highest_NQR_line_MHz": 2.36}, "O3": {"Vzz_1e21_V_per_m2": -14.3, "asymmetry": 0.73, "isotope": "17O", "quadrupole_coupling_size_MHz": 8.84, "highest_NQR_line_MHz": 2.45}, "O4": {"Vzz_1e21_V_per_m2": -12.5, "asymmetry": 0.41, "isotope": "17O", "quadrupole_coupling_size_MHz": 7.71, "highest_NQR_line_MHz": 2.25}, "O5": {"Vzz_1e21_V_per_m2": -13.4, "asymmetry": 0.76, "isotope": "17O", "quadrupole_coupling_size_MHz": 8.28, "highest_NQR_line_MHz": 2.28}, "O6": {"Vzz_1e21_V_per_m2": -13.1, "asymmetry": 0.8, "isotope": "17O", "quadrupole_coupling_size_MHz": 8.09, "highest_NQR_line_MHz": 2.21}, "O7": {"Vzz_1e21_V_per_m2": 10.7, "asymmetry": 0.93, "isotope": "17O", "quadrupole_coupling_size_MHz": 6.64, "highest_NQR_line_MHz": 1.78}, "O8": {"Vzz_1e21_V_per_m2": -13.7, "asymmetry": 0.75, "isotope": "17O", "quadrupole_coupling_size_MHz": 8.47, "highest_NQR_line_MHz": 2.33}, "Cl1": {"Vzz_1e21_V_per_m2": -2.39, "asymmetry": 0.27, "Vzz_axis": "at 60° to the line to its nearest atom, an H", "isotope": "35Cl", "quadrupole_coupling_size_MHz": 4.72, "highest_NQR_line_MHz": 2.39}, "Cl2": {"Vzz_1e21_V_per_m2": -2.88, "asymmetry": 0.16, "Vzz_axis": "at 76° to the line to its nearest atom, an H", "isotope": "35Cl", "quadrupole_coupling_size_MHz": 5.68, "highest_NQR_line_MHz": 2.85}}}, "ground_state": {"method": "r²SCAN+rVV10", "program": "our DFT code", "energy_above_hull_meV_per_atom": 125, "magnetic_order_without_4f_moments": "none"}, "notes_on_the_results": {"notes": ["In 10²¹ V/m², Vzz comes out as +7.34 (asymmetry 0.40) at Pr. That isn't given as a value, since the 4f electrons are frozen as a round shell, which leaves out their own gradient.", "By Löwdin's projections, Cl1's p orbital along the axis of Vzz holds 1.92 electrons, and the two across it 1.86 each on average; Cl2's p orbital along the axis of Vzz holds 1.94 electrons, and the two across it 1.86 each on average. These counts move charge from anions to cations, so they compare only between sites with like neighbours, and to about 0.03 electron. In our tests an imbalance of under 0.2 electron followed the gradient poorly.", "Where the asymmetry is near 1, Vzz's sign and axis say little."]}, "run_times": {"this_property": ["Our DFT code, r²SCAN+rVV10 single point with electric field gradients (74 atoms, 64 k-points): 52 s on 16 vCPUs (AMD EPYC).", "Our DFT code, r²SCAN+rVV10 single point (74 atoms, 64 k-points): 73 s on 16 vCPUs (AMD EPYC).", "Together these used 33 vCPU-minutes."]}}